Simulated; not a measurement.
{"formula": "CaPtF6", "space_group": "P-31c", "property": "infrared spectrum", "method": {"name": "r²SCAN, from the harmonic vibrations at Γ and the Born charges", "program": "dft", "known_error": "In our tests of r²SCAN on 200 measured infrared and Raman lines of 41 crystals, half of the frequencies were within 1.6% and nine in ten within 7%, soft ones worst, but no intensity was compared with a measurement."}, "notes": ["By symmetry, the optical modes are 3A1g + 7Eg, seen in Raman spectra alone; 4A2u + 8Eu, seen in infrared spectra alone; and 4A1u + 4A2g, seen in neither.", "Only a few kinds of bond are examined in naming a mode's motion, so it may also stretch others.", "The lines are at their harmonic, transverse frequencies. Stability away from Γ wasn't calculated. Intensities are areas, averaged over directions and for a mole of the formula as it's written. A relative one has the largest as 100, and is null where symmetry forbids the line. Brackets give the direction of the field that is absorbed. Only the main shares of the kinetic energy are given.", "The values leave out spin–orbit coupling.", "The remaining notes are on the crystal's structure and ground state.", "In our tests on compounds of Rh, Ir, Pd, Pt or Au with oxygen or a halogen, the gap in r²SCAN was typically 30 to 50% narrower than HSE06's, which may itself be too wide.", "With spin–orbit coupling a gap in r²SCAN is usually too narrow, so it needn't be nearer the real one than the gap without."], "caution": "Some of these results are doubtful; see the notes after them.", "structure": {"cell": {"a": 5.175, "c": 9.996}, "sites": [["Ca", "2c", "1/3", "2/3", 0.25], ["Pt", "2b", 0, 0, 0], ["F", "12i", -0.0024, 0.3013, 0.1148]], "relaxed_in": "r²SCAN", "starting_structure": "a calculated one from the Alexandria database"}, "values": {"infrared_active_lines": 12, "strongest_line_cm-1": 567, "its_intensity_km_per_mol": 481, "total_intensity_km_per_mol": 1954, "highest_polar_longitudinal_frequency_cm-1": 648, "lines": [{"frequency_cm-1": 73, "symmetry": "Eu (⊥ c)", "relative_intensity": 0, "raman_active": false, "kinetic_energy": "Pt 65%, F 35%", "motion": "shifts PtF₆ groups"}, {"frequency_cm-1": 77, "symmetry": "Eg", "relative_intensity": null, "raman_active": true, "kinetic_energy": "F 84%, Ca 16%", "motion": "turns PtF₆ groups"}, {"frequency_cm-1": 100, "symmetry": "A1u", "relative_intensity": null, "raman_active": false, "kinetic_energy": "Pt 67%, F 33%", "motion": "shifts PtF₆ groups"}, {"frequency_cm-1": 100, "symmetry": "A2g", "relative_intensity": null, "raman_active": false, "kinetic_energy": "F 79%, Ca 21%", "motion": "turns PtF₆ groups"}, {"frequency_cm-1": 102, "symmetry": "Eg", "relative_intensity": null, "raman_active": true, "kinetic_energy": "F 99%", "motion": "turns PtF₆ groups"}, {"frequency_cm-1": 169, "symmetry": "Eg", "relative_intensity": null, "raman_active": true, "kinetic_energy": "F 58%, Ca 42%"}, {"frequency_cm-1": 175, "symmetry": "A1g", "relative_intensity": null, "raman_active": true, "kinetic_energy": "F 100%", "motion": "turns PtF₆ groups"}, {"frequency_cm-1": 180, "symmetry": "A2g", "relative_intensity": null, "raman_active": false, "kinetic_energy": "F 91%", "motion": "bends PtF₆ groups"}, {"frequency_cm-1": 187, "symmetry": "Eu (⊥ c)", "relative_intensity": 36, "raman_active": false, "kinetic_energy": "Ca 63%, F 29%"}, {"frequency_cm-1": 192, "symmetry": "A2u (∥ c)", "relative_intensity": 21, "raman_active": false, "kinetic_energy": "Ca 52%, F 46%"}, {"frequency_cm-1": 222, "symmetry": "Eu (⊥ c)", "relative_intensity": 0, "raman_active": false, "kinetic_energy": "F 91%", "motion": "bends PtF₆ groups"}, {"frequency_cm-1": 225, "symmetry": "Eg", "relative_intensity": null, "raman_active": true, "kinetic_energy": "F 100%", "motion": "bends PtF₆ groups"}, {"frequency_cm-1": 233, "symmetry": "A1g", "relative_intensity": null, "raman_active": true, "kinetic_energy": "F 100%", "motion": "bends PtF₆ groups"}, {"frequency_cm-1": 236, "symmetry": "Eu (⊥ c)", "relative_intensity": 0, "raman_active": false, "kinetic_energy": "F 88%", "motion": "bends PtF₆ groups"}, {"frequency_cm-1": 252, "symmetry": "A2u (∥ c)", "relative_intensity": 2, "raman_active": false, "kinetic_energy": "F 80%, Pt 19%", "motion": "bends PtF₆ groups"}, {"frequency_cm-1": 270, "symmetry": "A1u", "relative_intensity": null, "raman_active": false, "kinetic_energy": "F 85%", "motion": "bends PtF₆ groups"}, {"frequency_cm-1": 271, "symmetry": "Eg", "relative_intensity": null, "raman_active": true, "kinetic_energy": "F 59%, Ca 41%"}, {"frequency_cm-1": 287, "symmetry": "A1u", "relative_intensity": null, "raman_active": false, "kinetic_energy": "F 98%", "motion": "bends PtF₆ groups"}, {"frequency_cm-1": 293, "symmetry": "Eu (⊥ c)", "relative_intensity": 2, "raman_active": false, "kinetic_energy": "F 88%", "motion": "bends PtF₆ groups"}, {"frequency_cm-1": 312, "symmetry": "A2u (∥ c)", "relative_intensity": 32, "raman_active": false, "kinetic_energy": "F 60%, Ca 36%", "motion": "bends PtF₆ groups"}, {"frequency_cm-1": 315, "symmetry": "Eu (⊥ c)", "relative_intensity": 37, "raman_active": false, "kinetic_energy": "F 71%, Ca 19%", "motion": "bends PtF₆ groups"}, {"frequency_cm-1": 330, "symmetry": "A2g", "relative_intensity": null, "raman_active": false, "kinetic_energy": "Ca 66%, F 34%"}, {"frequency_cm-1": 558, "symmetry": "Eu (⊥ c)", "relative_intensity": 78, "raman_active": false, "kinetic_energy": "F 83%, Pt 17%", "motion": "stretches Pt–F antisymmetrically"}, {"frequency_cm-1": 564, "symmetry": "Eu (⊥ c)", "relative_intensity": 97, "raman_active": false, "kinetic_energy": "F 83%, Pt 17%", "motion": "stretches Pt–F antisymmetrically"}, {"frequency_cm-1": 567, "symmetry": "A2u (∥ c)", "relative_intensity": 100, "raman_active": false, "kinetic_energy": "F 81%, Pt 19%", "motion": "stretches Pt–F antisymmetrically"}, {"frequency_cm-1": 592, "symmetry": "Eg", "relative_intensity": null, "raman_active": true, "kinetic_energy": "F 99%", "motion": "stretches Pt–F antisymmetrically"}, {"frequency_cm-1": 593, "symmetry": "Eg", "relative_intensity": null, "raman_active": true, "kinetic_energy": "F 100%", "motion": "stretches Pt–F antisymmetrically"}, {"frequency_cm-1": 619, "symmetry": "A1g", "relative_intensity": null, "raman_active": true, "kinetic_energy": "F 100%", "motion": "stretches Pt–F symmetrically"}, {"frequency_cm-1": 625, "symmetry": "A2g", "relative_intensity": null, "raman_active": false, "kinetic_energy": "F 96%", "motion": "stretches Pt–F symmetrically"}, {"frequency_cm-1": 641, "symmetry": "A1u", "relative_intensity": null, "raman_active": false, "kinetic_energy": "F 84%, Pt 16%", "motion": "stretches Pt–F antisymmetrically"}]}, "ground_state": {"method": "r²SCAN", "program": "dft", "energy_above_hull_meV_per_atom": 0, "magnetic_order": "none"}, "notes_on_the_results": {"notes": ["The second strongest line, at 564 cm⁻¹, is 97% as strong as the strongest, so a small error could make them change places.", "The Born charges, as means over directions and each element's atoms, are 2.68 for Ca, 3.03 for Pt and −0.95 for F. A line's dipole needn't follow from the mean Born charges, since their principal values run from −1.94 to −0.43 for F."]}, "run_times": {"this_property": ["r²SCAN DFPT Γ-point phonons, permittivity and Born charges with their ground state (16 atoms, 48 k-points, further k-points of its own for the field's response): 34 s on 16 vCPUs (Intel Xeon)."]}}